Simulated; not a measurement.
{"formula": "MgMn3Pd4", "space_group": "Fmmm", "property": "plasma frequency and Fermi velocity", "method": {"name": "r²SCAN", "program": "The DFT code and BoltzTraP2 26.3.1", "known_error": "In our tests on 28 metals, its plasma frequencies missed the measured ones by 13% in the median and were mostly too high, most of all in the magnets Fe and FeSn, at 1.7 and 2.6 times the measured."}, "notes": ["BoltzTraP2 interpolated the bands from 156 irreducible k-points. The sums over the Fermi surface are at 300 K, without spin–orbit coupling. The plasma frequency is Drude's, unscreened. All electrons are taken to have one mean free path λ, which isn't calculated. Correlations that make electrons heavier are left out.", "These are the figures of the magnetic order that is given, and can change much with that order.", "The remaining notes are on the crystal's structure and ground state.", "r²SCAN can give a metal moments that are too large, or that the real one lacks, and can choose the wrong order.", "r²SCAN's large moments on Mn made several metals' volumes over 5% too large in our tests."], "values": {"plasma_frequency_eV": 2.92, "rms_fermi_velocity_1e5_m_per_s": 5.43, "resistivity_times_mean_free_path_1e-16_ohm_m2": 33.9, "lowest_plasma_frequency_eV": 2.73, "highest_plasma_frequency_eV": 3.21, "resistivity_times_mean_free_path_along_best_axis_1e-16_ohm_m2": 29.7, "resistivity_times_mean_free_path_along_worst_axis_1e-16_ohm_m2": 37.7}, "structure": {"cell": {"a": 5.828, "b": 7.078, "c": 11.622}, "sites": [["Mg", "4a", 0, 0, 0], ["Mn", "4b", 0, 0, 0.5], ["Mn", "8i", 0, 0, 0.2534], ["Pd", "16j", 0.25, 0.25, 0.1263]], "relaxed_in": "r²SCAN", "starting_structure": "a calculated one from the Alexandria database"}, "ground_state": {"method": "r²SCAN", "program": "dft", "energy_above_hull_meV_per_atom": 21, "magnetic_order": "antiferromagnetic"}, "notes_on_the_results": {"notes": ["The plasma frequency is 3.21 eV along c, 2.79 along a and 2.73 along b, with a root mean square of 2.92. On their own k-mesh, these sums have 0.17 states per eV and atom at the Fermi level.", "The resistivity times λ is 29.7 × 10⁻¹⁶ Ω m² along c, 35.4 along a and 37.7 along b, with a harmonic mean of 33.9.", "The remaining notes are on the crystal's structure and ground state.", "The crystal's relaxation began in space group I4/mmm with 8 atoms in the primitive cell, and didn't keep that symmetry."]}, "run_times": {"this_property": ["r²SCAN single point with band energies, 3 runs (16 atoms, 360 k-points, spin-polarised): from 33 s (bands at 60 k-points) to 99 s (bands at 320 k-points) on 16 vCPUs (AMD EPYC), summing to 2.9 min.", "BoltzTraP2, band interpolation and Boltzmann transport, 2 runs (16 atoms, 14 bands): 7 s (60 irreducible k-points) and 7 s (156 irreducible k-points) on 4 vCPUs (AMD EPYC).", "Together these used 47 vCPU-minutes."]}}